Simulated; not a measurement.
{"formula": "Ag2SbAsTe4", "space_group": "P2/m", "property": "orbital make-up of the electronic states", "method": {"name": "r²SCAN+rVV10, with Löwdin's projections of the states", "program": "our DFT code", "known_error": "In our tests on 61 crystals, our DFT code and VASP agreed within 0.05 eV on a centre and 1 point on a share nine times in ten, but another choice of orbitals often changes a share by 10 to 60% of itself, and typically moves a centre by 0.1 eV, or by 0.3 for an early metal's d and 0.7 for a metal's p."}, "notes": ["Our DFT code projects the states on free atoms' orbitals, made orthogonal by Löwdin's method, and our own script averages over energy, so counts and shares are approximate.", "A shell's centre is the mean energy of the middle 80% of its filled states, over all its element's atoms, and its marks are the means around their 10% and 90% points. Its count includes its share of the bonds, so a formally empty shell has one too.", "Energies are from the Fermi level, and states are counted down to −12 eV, or −17 for Sb 5s, Sb 5p, As 4s, As 4p, Te 5s and Te 5p. A shell may have gaps between its marks, so its centre is a mean and needn't be a level. Weight in a distant band can pull a mark far out, and the centre too.", "Densities of states are of both spins, and are converged to about 5%, except beside narrow peaks and in dips. Those at the Fermi level are averaged over about 0.1 eV, so beside a steep edge they take in its tail.", "The rest of the states lies in shells that aren't named, such as most elements' outer s, or in no orbital, as between the atoms. Most metals' empty p shells aren't projected on, so their neighbours' counts and shares take in part of that weight.", "These states are calculated without spin–orbit coupling, which would split Sb 5p and Te 5p."], "structure": {"cell": {"a": 7.266, "b": 4.238, "c": 7.316, "beta": 109.84}, "sites": [["Ag", "1a", 0, 0, 0], ["Ag", "1f", 0, 0.5, 0.5], ["Sb", "1e", 0.5, 0.5, 0], ["As", "1g", 0.5, 0, 0.5], ["Te", "2m", 0.2431, 0, 0.7387], ["Te", "2n", 0.2493, 0.5, 0.2582]], "relaxed_in": "r²SCAN+rVV10", "starting_structure": "a calculated one from the Alexandria database"}, "values": {"filled_shells": {"Ag 4d": {"electrons_per_atom": 9.9, "centre_eV": -4.53, "lower_mark_eV": -5.3, "upper_mark_eV": -3.3}, "Sb 5s": {"electrons_per_atom": 1.9, "centre_eV": -9.11, "lower_mark_eV": -12.7, "upper_mark_eV": -2.2}, "Sb 5p": {"electrons_per_atom": 2.8, "centre_eV": -4.23, "lower_mark_eV": -9.9, "upper_mark_eV": -1.6}, "As 4s": {"electrons_per_atom": 1.9, "centre_eV": -10.86, "lower_mark_eV": -13.5, "upper_mark_eV": -3.9}, "As 4p": {"electrons_per_atom": 3.0, "centre_eV": -3.95, "lower_mark_eV": -8.8, "upper_mark_eV": -1.7}, "Te 5s": {"electrons_per_atom": 1.9, "centre_eV": -11.53, "lower_mark_eV": -13.0, "upper_mark_eV": -6.8}, "Te 5p": {"electrons_per_atom": 4.3, "centre_eV": -3.16, "lower_mark_eV": -6.2, "upper_mark_eV": -0.9}}, "states_at_the_fermi_level_per_eV_per_atom": 0.27, "mean_states_per_eV_per_atom_in_ranges_from_the_fermi_level": {"−1.5 to 0 eV": 0.47, "−0.3 to 0 eV": 0.26, "0 to 0.3 eV": 0.17, "0 to 1.5 eV": 0.39}, "shares_at_the_fermi_level_percent": {"Te 5p": 54, "As 4p": 12, "Sb 5s": 7, "Ag 4d": 6, "Sb 5p": 6, "Te 5s": 2, "As 4s": 1, "the rest": 12}, "states_at_the_fermi_level_per_eV_per_atom_of_its_element": {"Ag 4d": 0.068, "Sb 5s": 0.14, "Sb 5p": 0.13, "As 4s": 0.032, "As 4p": 0.26, "Te 5s": 0.012, "Te 5p": 0.29}}, "ground_state": {"method": "r²SCAN+rVV10", "program": "our DFT code", "energy_above_hull_meV_per_atom": 29, "magnetic_order": "none"}, "notes_on_the_results": {"notes": ["Within 1.5 eV of the Fermi level the density of states, per eV and atom and averaged over about 0.1 eV, is highest (0.66) at +1.15 eV. Within 1.5 eV of the Fermi level it is lowest (0.15) at +0.20 eV."]}, "run_times": {"this_property": ["Our DFT code, r²SCAN+rVV10 single point with density of states (8 atoms, 225 k-points, 1,600-point k-mesh for the density of states): 37 s on 16 vCPUs (AMD EPYC)."]}}